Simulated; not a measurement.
{"material": "amorphous SiO₂/largely crystalline HfO₂ with an oxide layer of 50% Ra and 50% Zr, at 10.9×10¹⁴ cations/cm²", "family": "thinner and thicker dipole layers between amorphous silica and largely crystalline hafnia", "design": {"dopant": "Ra", "codopant": "Zr", "share": 50, "cations": 12}, "added_cations_1e14_per_cm2": {"Ra": 5.44, "Zr": 5.44}, "method": "Learned potentials made this structure. NEP89 quenched the two films, and PET-MAD relaxed them, and then, with every mass set to 25 u, melted the middle of the stack at 5000 K, held it at 3200 K for 4.5 ps, cooled it to 1400 K in 9 ps and then to 100 K, and relaxed it. r²SCAN at 500 eV (PAW, Γ point, dipole correction) then relaxed it for up to 12 steps, towards 0.12 eV/Å. Atoms tagged 0 stayed where the potentials put them, and those tagged 2 moved as one body. The undoped stacks' and crystalline oxides' values were calculated beforehand in the DFT code, with the same PAW files. A threshold shift is the vacuum step of a blank, which is the same stack with a layer of HfO₂, less this stack's. The blank's layer has as many cations as this one. What HSE06 adds to the blank is taken from a blank with eight. No cell was tested for whether bonds still join the silica to the hafnia.", "check_against_measurements": "At this dose the method failed its check. With La, Al and Y, mean shifts from the blank were 0.37 V off, where predicting no shift gives 0.29, though the three came out in the measured order. From the stack with no layer, which wasn't the check's zero, they were 0.20 V off. The measured values were interpolated or scaled from other doses, and the other elements and quantities are unchecked at this one. No measured shift was compared for Ra. No measured shift was compared for Zr.", "limits": "There is no silicon channel, gate metal or fixed charge, and the layer was put at the interface by hand. The potentials have no explicit long-range electrostatics. PET-MAD's energies favour large dipoles more than r²SCAN's do, so it probably exaggerates differences between layers. The slab's free faces can set its gap. The melt's height is fixed by an assumed volume for each oxide, which the added thickness mostly repeats.", "note": "This is one small glass. Its step scatters from glass to glass by 0.6 to 1.2 V, depending on the layer, so only the mean of many is a prediction. A state's shares are as the DFT code divides it among the atoms, and another division would give other shares.", "zero_of_the_shifts": "The blank only adds HfO₂ to HfO₂, which should shift nothing, yet its vacuum step lies 0.41 ± 0.05 V from that of the stack with no layer, for an unknown cause. So the zero of these shifts is unsure by about that much, and those from the blank were mostly more negative than the measured ones.", "threshold_shift_of_all_cells_V": {"mean": -0.946, "standard_error": 0.072, "cells": 127, "mean_from_the_stack_with_no_layer": -0.534}, "r2SCAN": {"vacuum_step_hafnia_less_silica_eV": 0.421, "slab_gap_eV": 3.405, "highest_filled_state_shares": {"O": 0.95, "Si": 0.0, "Hf": 0.05, "Zr": 0.0, "Ra": 0.0}, "lowest_empty_state_shares": {"O": 0.61, "Si": 0.35, "Hf": 0.0, "Zr": 0.04, "Ra": 0.01}, "threshold_shift_V": -1.478, "largest_force_left_eV_per_angstrom": 0.116, "dopants": {"Ra": {"effective_coordination_number": 6.57, "oxygen_bond_angstrom": 2.827, "share_of_its_oxygens_on_Si": 0.18, "share_of_its_oxygens_on_Hf": 0.77}, "Zr": {"effective_coordination_number": 5.09, "oxygen_bond_angstrom": 2.065, "share_of_its_oxygens_on_Si": 0.5, "share_of_its_oxygens_on_Hf": 0.42}}, "Si_O_Si_bridges": 40, "oxygens_on_one_Si": 15, "O_O_bonds": 0}, "structure_from_the_learned_potentials": {"cell_angstrom": [10.5, 10.5, 31.0], "elements": "O Si O O Si O O O Si O O O Si Si O O Si O O Si Si Si O O O O O O O Si Si O O Si O Si Si O Si O O O O O O O Si O O Si O Si O Si O Si O O O Si O O O Si O O Si Si O O O O O O Hf O O Hf O Hf O Hf O O Hf O O O O O O Hf O O Hf Hf O O Hf O Hf O O O O O O Hf Hf Hf O Hf O Hf Hf O Hf O O O O Hf O O O Hf Hf O O Hf O O O Hf O O Hf O O O Hf O O O O O Zr O Ra O Zr Ra Zr Zr O O O O Ra Ra O O Ra O O Zr Zr O O O O O Ra O", "tags": "111010011110011110000000011011011100110100001000111110100110100100001011222122221211212122112121111122112111112221121122112212211222121112221221111111111111111111111111111111", "positions_angstrom": [[6.361, 8.793, 14.542], [7.006, 2.967, 12.669], [6.034, 6.225, 9.02], [5.727, 4.44, 7.242], [5.258, 4.848, 14.201], [9.86, 3.636, 5.842], [4.069, 10.345, 7.58], [9.236, 9.11, 10.562], [6.337, 9.654, 15.903], [8.674, 1.912, 9.094], [6.15, 8.092, 12.071], [3.89, 1.062, 5.238], [5.192, 7.603, 6.026], [7.12, 2.214, 9.695], [1.039, 4.695, 9.868], [3.301, 5.669, 8.936], [1.719, 5.959, 9.108], [2.062, 2.992, 5.59], [9.553, 6.292, 6.0], [6.739, 4.906, 8.399], [4.602, 10.347, 6.035], [10.162, 10.208, 6.468], [0.714, 2.523, 7.778], [4.682, 3.587, 5.154], [3.867, 2.398, 7.496], [7.294, 2.006, 13.942], [1.668, 9.683, 11.022], [0.279, 1.008, 5.67], [0.53, 1.526, 10.198], [8.844, 8.975, 9.067], [3.622, 2.554, 5.877], [1.463, 7.232, 10.047], [6.84, 3.798, 9.54], [6.727, 7.593, 13.508], [6.201, 0.14, 6.203], [4.479, 6.776, 8.87], [4.558, 8.323, 11.666], [10.233, 0.992, 12.774], [4.22, 1.172, 8.522], [3.249, 1.008, 9.767], [7.399, 4.626, 5.266], [4.439, 8.884, 5.328], [8.222, 4.952, 7.713], [5.248, 6.187, 5.231], [5.825, 1.415, 9.021], [1.017, 6.368, 7.707], [5.783, 4.693, 5.649], [9.318, 7.638, 8.335], [2.189, 5.354, 12.269], [0.878, 4.881, 11.49], [8.311, 7.207, 13.736], [2.9, 0.206, 11.136], [7.837, 9.526, 16.512], [8.778, 4.847, 6.166], [4.228, 9.944, 11.654], [7.301, 9.563, 6.705], [8.658, 9.953, 5.927], [0.496, 3.384, 12.079], [5.888, 4.292, 15.583], [10.303, 7.266, 7.091], [7.035, 2.044, 11.32], [10.142, 0.188, 8.022], [4.367, 7.405, 7.396], [0.652, 1.771, 11.787], [7.586, 9.566, 8.308], [0.325, 8.695, 6.437], [10.347, 1.604, 8.789], [0.586, 2.57, 6.162], [0.814, 8.076, 13.316], [6.732, 8.081, 6.303], [3.62, 7.654, 12.787], [4.347, 7.808, 10.121], [8.814, 9.481, 23.832], [5.314, 6.758, 24.031], [1.815, 8.233, 25.417], [9.364, 9.998, 20.162], [3.556, 1.837, 25.841], [0.061, 0.396, 24.311], [5.308, 4.229, 23.834], [0.061, 5.645, 24.318], [7.872, 4.0, 18.006], [5.316, 8.232, 25.421], [4.775, 2.289, 21.455], [7.034, 5.505, 22.221], [7.062, 0.394, 24.318], [10.094, 1.81, 18.793], [7.06, 1.834, 25.846], [0.087, 9.957, 17.392], [0.064, 9.528, 25.784], [1.812, 6.758, 24.029], [4.821, 8.74, 20.977], [8.843, 4.551, 21.685], [1.811, 1.509, 24.025], [5.226, 9.109, 16.976], [8.808, 2.981, 25.422], [1.609, 9.782, 21.522], [3.925, 5.533, 22.065], [7.08, 0.356, 22.102], [1.327, 1.083, 18.023], [1.692, 7.826, 21.052], [1.809, 2.98, 25.418], [7.068, 9.528, 25.794], [0.283, 7.5, 18.471], [5.234, 4.164, 19.724], [3.564, 7.088, 25.841], [0.144, 4.726, 18.43], [0.06, 0.356, 22.207], [5.139, 0.341, 21.371], [5.355, 8.593, 18.962], [1.753, 8.501, 17.482], [0.061, 1.833, 25.842], [3.562, 5.645, 24.316], [8.813, 6.759, 24.03], [9.769, 3.298, 17.348], [0.46, 6.158, 19.913], [8.811, 1.511, 24.029], [8.705, 10.435, 18.289], [3.229, 8.062, 18.712], [3.566, 9.53, 25.792], [0.066, 7.086, 25.845], [1.799, 0.207, 19.803], [8.827, 1.159, 21.198], [5.32, 9.479, 23.836], [5.312, 1.507, 24.032], [7.559, 1.143, 19.502], [8.815, 8.232, 25.419], [7.061, 5.644, 24.319], [0.105, 5.527, 22.036], [8.456, 1.58, 16.839], [3.561, 0.395, 24.315], [7.052, 4.276, 25.795], [1.818, 9.48, 23.831], [3.306, 0.209, 22.176], [5.308, 2.982, 25.42], [7.331, 3.17, 21.148], [2.109, 7.438, 15.896], [3.552, 6.958, 20.671], [8.803, 4.231, 23.837], [7.066, 7.084, 25.846], [1.809, 4.229, 23.835], [5.503, 4.163, 21.711], [0.054, 4.276, 25.792], [3.557, 4.28, 25.792], [7.343, 8.766, 18.919], [8.104, 4.148, 12.67], [5.775, 0.681, 15.75], [6.695, 2.952, 19.128], [5.205, 6.681, 19.43], [2.194, 3.0, 14.354], [8.901, 5.921, 20.144], [0.456, 8.171, 11.4], [3.782, 4.953, 17.633], [4.409, 0.81, 17.458], [7.087, 2.624, 15.822], [2.28, 1.415, 12.096], [0.63, 5.35, 14.457], [3.048, 2.191, 18.018], [0.779, 2.356, 16.434], [7.906, 8.117, 21.554], [1.994, 3.104, 21.358], [5.654, 2.452, 17.46], [5.977, 6.24, 13.905], [9.819, 9.97, 14.672], [3.696, 5.151, 14.553], [2.383, 5.505, 19.846], [9.268, 5.337, 13.747], [2.233, 6.677, 13.94], [5.536, 3.724, 13.018], [9.863, 2.868, 21.354], [2.637, 10.338, 16.917], [8.823, 4.125, 15.531], [10.178, 5.945, 11.844], [8.336, 6.583, 17.493], [4.975, 0.213, 19.294]]}, "structure_after_r2SCAN": {"cell_angstrom": [10.5, 10.5, 31.0], "elements": "O Si O O Si O O O Si O O O Si Si O O Si O O Si Si Si O O O O O O O Si Si O O Si O Si Si O Si O O O O O O O Si O O Si O Si O Si O Si O O O Si O O O Si O O Si Si O O O O O O Hf O O Hf O Hf O Hf O O Hf O O O O O O Hf O O Hf Hf O O Hf O Hf O O O O O O Hf Hf Hf O Hf O Hf Hf O Hf O O O O Hf O O O Hf Hf O O Hf O O O Hf O O Hf O O O Hf O O O O O Zr O Ra O Zr Ra Zr Zr O O O O Ra Ra O O Ra O O Zr Zr O O O O O Ra O", "tags": "111010011110011110000000011011011100110100001000111110100110100100001011222122221211212122112121111122112111112221121122112212211222121112221221111111111111111111111111111111", "positions_angstrom": [[6.44, 8.758, 14.474], [7.079, 2.945, 12.663], [6.041, 6.23, 8.998], [5.727, 4.44, 7.242], [5.355, 4.798, 14.174], [9.86, 3.636, 5.842], [4.069, 10.345, 7.58], [9.24, 9.081, 10.576], [6.507, 9.54, 15.88], [8.675, 1.922, 9.065], [6.221, 8.053, 12.019], [3.89, 1.062, 5.238], [5.192, 7.603, 6.026], [7.126, 2.21, 9.693], [1.069, 4.689, 9.858], [3.303, 5.676, 8.921], [1.72, 5.975, 9.12], [2.062, 2.992, 5.59], [9.553, 6.292, 6.0], [6.739, 4.906, 8.399], [4.602, 10.347, 6.035], [10.162, 10.208, 6.468], [0.714, 2.523, 7.778], [4.682, 3.587, 5.154], [3.867, 2.398, 7.496], [7.361, 2.0, 13.936], [1.696, 9.63, 11.021], [0.279, 1.008, 5.67], [0.558, 1.512, 10.173], [8.813, 8.94, 9.1], [3.622, 2.554, 5.877], [1.46, 7.256, 10.03], [6.831, 3.792, 9.528], [6.823, 7.552, 13.46], [6.201, 0.14, 6.203], [4.479, 6.776, 8.87], [4.624, 8.307, 11.66], [10.264, 0.949, 12.713], [4.22, 1.172, 8.522], [3.258, 0.969, 9.758], [7.399, 4.626, 5.266], [4.439, 8.884, 5.328], [8.222, 4.952, 7.713], [5.248, 6.187, 5.231], [5.826, 1.42, 9.0], [1.017, 6.368, 7.707], [5.783, 4.693, 5.649], [9.318, 7.638, 8.335], [2.29, 5.322, 12.221], [0.953, 4.857, 11.493], [8.408, 7.183, 13.651], [2.918, 0.155, 11.132], [8.001, 9.335, 16.466], [8.778, 4.847, 6.166], [4.272, 9.926, 11.642], [7.301, 9.563, 6.705], [8.658, 9.953, 5.927], [0.57, 3.357, 12.066], [5.993, 4.197, 15.531], [10.303, 7.266, 7.091], [7.073, 2.019, 11.303], [10.142, 0.188, 8.022], [4.367, 7.405, 7.396], [0.696, 1.749, 11.766], [7.586, 9.566, 8.308], [0.325, 8.695, 6.437], [10.347, 1.604, 8.789], [0.586, 2.57, 6.162], [0.91, 8.048, 13.336], [6.732, 8.081, 6.303], [3.706, 7.625, 12.776], [4.378, 7.818, 10.104], [9.081, 9.321, 23.83], [5.581, 6.598, 24.029], [2.082, 8.072, 25.415], [9.597, 9.87, 20.12], [3.823, 1.677, 25.839], [0.328, 0.236, 24.309], [5.574, 4.069, 23.832], [0.328, 5.485, 24.316], [8.038, 3.803, 17.922], [5.583, 8.072, 25.42], [5.057, 2.151, 21.44], [7.3, 5.361, 22.229], [7.329, 0.234, 24.316], [10.264, 1.723, 18.756], [7.327, 1.674, 25.844], [0.264, 9.816, 17.407], [0.331, 9.368, 25.782], [2.079, 6.598, 24.027], [5.078, 8.603, 20.959], [9.11, 4.395, 21.691], [2.078, 1.348, 24.023], [5.39, 9.016, 16.948], [9.075, 2.821, 25.42], [1.879, 9.657, 21.506], [4.187, 5.39, 22.063], [7.34, 0.219, 22.098], [1.487, 0.949, 18.002], [1.969, 7.703, 21.038], [2.076, 2.82, 25.416], [7.334, 9.368, 25.792], [0.51, 7.358, 18.495], [5.48, 4.08, 19.74], [3.831, 6.928, 25.839], [0.356, 4.598, 18.348], [0.322, 0.203, 22.198], [5.4, 0.202, 21.35], [5.534, 8.48, 18.932], [1.946, 8.364, 17.487], [0.328, 1.673, 25.84], [3.829, 5.485, 24.314], [9.08, 6.599, 24.028], [9.964, 3.162, 17.309], [0.7, 5.988, 19.891], [9.078, 1.351, 24.027], [8.859, 10.261, 18.28], [3.426, 7.954, 18.702], [3.833, 9.37, 25.79], [0.332, 6.926, 25.843], [2.001, 0.125, 19.808], [9.08, 1.008, 21.162], [5.586, 9.319, 23.834], [5.579, 1.347, 24.03], [7.759, 1.006, 19.486], [9.082, 8.072, 25.417], [7.328, 5.484, 24.317], [0.367, 5.365, 22.041], [8.63, 1.419, 16.759], [3.828, 0.234, 24.313], [7.319, 4.116, 25.794], [2.085, 9.319, 23.829], [3.571, 0.086, 22.166], [5.575, 2.822, 25.418], [7.579, 3.054, 21.113], [2.27, 7.307, 15.887], [3.787, 6.772, 20.625], [9.07, 4.071, 23.836], [7.333, 6.924, 25.844], [2.076, 4.069, 23.833], [5.766, 4.032, 21.713], [0.321, 4.116, 25.79], [3.824, 4.119, 25.79], [7.524, 8.676, 18.913], [8.195, 4.113, 12.606], [5.994, 0.591, 15.771], [6.879, 2.818, 19.132], [5.425, 6.564, 19.341], [2.285, 2.968, 14.31], [9.156, 5.75, 20.147], [0.459, 8.125, 11.464], [3.975, 4.756, 17.582], [4.575, 0.702, 17.443], [7.232, 2.544, 15.856], [2.314, 1.376, 12.076], [0.716, 5.312, 14.385], [3.2, 2.078, 17.957], [0.905, 2.151, 16.357], [8.065, 7.966, 21.578], [2.252, 2.894, 21.396], [5.797, 2.374, 17.464], [6.08, 6.192, 13.864], [9.942, 10.068, 14.755], [3.8, 5.101, 14.534], [2.616, 5.338, 19.826], [9.324, 5.275, 13.765], [2.337, 6.624, 13.942], [5.609, 3.707, 12.958], [10.112, 2.714, 21.345], [2.817, 10.196, 16.939], [8.954, 4.054, 15.474], [10.26, 5.928, 11.837], [8.512, 6.443, 17.604], [5.158, 0.111, 19.28]]}, "run_times": ["melt and quench of 2 cells with the learned potential PET-MAD, 64 runs (174 atoms): 2,303 to 6,166 s each on 4 vCPUs (AMD EPYC, Intel Xeon).", "r²SCAN relaxation, 127 runs (174 atoms): 258 to 2,136 s each on 16 vCPUs (AMD EPYC, Intel Xeon).", "HSE06 single point, 4 runs (174 atoms): 678 to 1,135 s each on 16 vCPUs (AMD EPYC)."]}